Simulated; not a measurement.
{"formula": "RaCuSi2O6", "space_group": "I4/mmm", "property": "refractive index and optical absorption", "method": {"name": "r²SCAN by independent particles, moved to HSE06's gap, without excitons, local fields, phonons or spin–orbit coupling", "program": "dft", "known_error": "We have no test on magnets, and in our tests on 54 other crystals with direct gaps over 1.2 eV, it missed the refractive index measured below the gap by 3% on average."}, "notes": ["The onsets share the error of HSE06's gap. In our tests on nine magnetic oxides of copper, HSE06's gap was always wider than the measured one, by 1.4 eV on average.", "Coordinates of k are in the reciprocal axes of the conventional cell.", "The remaining notes are on the crystal's structure and ground state.", "Nearly all the compounds of Ra from which the hull is built are copies of like elements' compounds, so a missing competing phase is likelier than usual.", "r²SCAN can choose the wrong magnetic order, or give one to a crystal that really has none."], "caution": "Some of these results are doubtful; see the notes after them.", "structure": {"cell": {"a": 7.148, "c": 11.243}, "sites": [["Ra", "4d", 0, 0.5, 0.25], ["Cu", "4e", 0, 0, 0.3802], ["Si", "8h", 0.2258, 0.2258, 0], ["O", "8i", 0.2632, 0, 0], ["O", "16m", 0.1914, 0.1914, 0.3778]], "relaxed_in": "r²SCAN", "starting_structure": "a guess, made by putting other elements into another crystal's structure, with its cell estimated from like compounds, by learned potentials and a fit to DFT's volumes"}, "values": {"refractive_index_at_long_wavelengths": 1.67, "electronic_permittivity": 2.8, "refractive_index_at_589_nm": 1.69, "refractive_index_at_589_nm_by_polarisation": {"across c": 1.71, "along c": 1.66}, "birefringence_at_long_wavelengths": 0.04, "birefringence_at_589_nm": 0.047, "abbe_number": 48, "onset_of_direct_absorption_at_1_per_μm_eV": 4.3, "onset_above_band_gap_eV": 0.03, "onset_of_direct_absorption_at_10_per_μm_eV": 4.3, "direct_absorption_at_589_nm_per_μm": 0, "efficiency_of_an_ideal_solar_cell_0.5_μm_thick_by_direct_absorption_percent": 0.0}, "ground_state": {"method": "r²SCAN", "program": "dft", "energy_above_hull_meV_per_atom": 0, "magnetic_order": "antiferromagnetic"}, "notes_on_the_results": {"notes": ["Every transition is moved up by 2.31 eV, which makes the least direct gap 4.30 eV, as in HSE06. The band gap in HSE06 is 4.27 eV, and without phonons nothing is absorbed between the two.", "The transition across r²SCAN's least direct gap, at the zone-boundary point k = (0.5, 0, 0.5), is weak: its Kane energy 2|p|²/m is 0.01 eV, as a mean over polarisations (0.00 across c and 0.03 along c). No transition at that point up to 3.0 eV higher has a mean Kane energy of 1 eV. But absorption is strong just above that gap, so the transition across the least direct gap doesn't describe the edge.", "Up to 11 eV, the mean ε₂, smoothed by 0.1 eV, has peaks of 0.94 at 5.3 eV, 1.1 at 6.6 eV, 1.4 at 8.0 eV and 1.2 at 9.2 eV.", "The shift exceeds the gap that it corrects, so the strength of the absorption near the edge is uncertain. Where that absorption is strong, the index is uncertain too, even at long wavelengths. In a magnet one shift for all transitions is crude, and those within an ion's own shell, which colour many such crystals, are missing.", "The remaining notes are on the crystal's structure and ground state.", "Without a U, the gap in r²SCAN of a compound with moments on an open d shell can be several times too narrow."]}, "run_times": {"this_property": ["HSE06 single point with band energies (20 atoms, 3×3×3 k-mesh, bands at 5 k-points, spin-polarised): 64 s on 32 vCPUs (Intel Xeon).", "r²SCAN single point with independent-particle optics, 2 runs (20 atoms, 128 k-points, spin-polarised): 55 s (1 k-point for the optics, 39 empty bands) and 2.5 min (72 empty bands, k·p interpolation between the k-points) on 16 vCPUs.", "Together these used 89 vCPU-minutes."]}}